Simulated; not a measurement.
{"formula": "GdCl3", "space_group": "P6_3/m", "property": "refractive index and optical absorption", "method": {"name": "r²SCAN by independent particles, moved to HSE06's gap, without excitons, local fields, phonons or spin–orbit coupling", "program": "dft", "known_error": "We have no test on magnets, and in our tests on 54 other crystals with direct gaps over 1.2 eV, it missed the refractive index measured below the gap by 3% on average."}, "notes": ["In a magnet one shift for all transitions is crude, and those within an ion's own shell, which colour many such crystals, are missing. r²SCAN misplaces the f levels of Gd, so the transitions from or to them are unreliable.", "The onsets rest on HSE06's gap, which is too narrow in such halides, and leave out excitons, which lower a real edge and so take back part of that error. In our tests on five, that gap lay from 1.5 eV under the measured edge of absorption to 0.3 above it.", "The remaining notes are on the crystal's structure and ground state.", "The gap of a halide in r²SCAN is typically 25 to 35% too narrow, by our tests.", "r²SCAN can choose the wrong magnetic order, or give one to a crystal that really has none."], "caution": "The crystal's structure or ground state is in some doubt; see the notes after the results.", "structure": {"cell": {"a": 7.447, "c": 4.09}, "sites": [["Gd", "2c", "1/3", "2/3", 0.25], ["Cl", "6h", 0.392, 0.0893, 0.25]], "relaxed_in": "r²SCAN", "starting_structure": "a measured one from the Crystallography Open Database"}, "values": {"refractive_index_at_long_wavelengths": 1.87, "electronic_permittivity": 3.49, "refractive_index_at_589_nm": 1.9, "refractive_index_at_589_nm_by_polarisation": {"across c": 1.88, "along c": 1.93}, "birefringence_at_long_wavelengths": 0.046, "birefringence_at_589_nm": 0.048, "abbe_number": 44, "onset_of_direct_absorption_at_1_per_μm_eV": 5.33, "onset_above_band_gap_eV": 0.06, "onset_of_direct_absorption_at_10_per_μm_eV": 5.5, "direct_absorption_at_589_nm_per_μm": 0, "efficiency_of_an_ideal_solar_cell_0.5_μm_thick_by_direct_absorption_percent": 0.0}, "ground_state": {"method": "r²SCAN", "program": "dft", "energy_above_hull_meV_per_atom": 0, "magnetic_order": "ferromagnetic", "kind_of_order_is_decided_in_this_method": false}, "notes_on_the_results": {"notes": ["Every transition is moved up by 1.85 eV, which makes the least direct gap 5.30 eV, as in HSE06. The band gap in HSE06 is 5.28 eV, and without phonons nothing is absorbed between the two.", "The transition across r²SCAN's least direct gap, at M, is weak: its Kane energy 2|p|²/m is 0.08 eV, as a mean over polarisations (0.04 across c and 0.17 along c). That is summed over the 6 transitions within about 0.03 eV of the lowest. The first transition at that point whose mean Kane energy is 1 eV or more lies 1.45 eV higher.", "The polarisations' onsets lie close together: their spread, from where one reaches 1 per μm to where all do, is 0.04 eV.", "Up to 12 eV, the mean ε₂, smoothed, has peaks of 0.76 at 5.6 eV and 6.7 at 9.0 eV.", "The remaining notes are on the crystal's structure and ground state.", "The magnetic order is undecided, since the lowest states are too close to rank with confidence.", "The gap depends on the order: in r²SCAN and on the same k-points, another state, with opposed spins and no net moment, has a gap that is 0.06 eV wider."]}, "run_times": {"this_property": ["HSE06 single point with band energies (8 atoms, 45 k-points, bands at 4 k-points, spin-polarised): 25 s on 16 vCPUs (AMD EPYC).", "r²SCAN single point with independent-particle optics, 2 runs (8 atoms, 250 k-points, spin-polarised): 41 s (1 k-point for the optics, 41 empty bands) and 7.5 min (61 empty bands) on 4 vCPUs (AMD EPYC).", "Together these used 39 vCPU-minutes."]}}